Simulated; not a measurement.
{"formula": "NaMnF3", "space_group": "Pnma", "property": "relaxed structure and ground state", "method": {"name": "r²SCAN+D4", "program": "dft", "in_general": "The crystal is relaxed with density functional theory in a plane-wave PAW code, using r²SCAN+D4, with spin. That is r²SCAN, a meta-GGA functional, with the D4 correction for dispersion forces. DFT starts from a learned potential's guess (PET-MAD or PET-OMat) where that lies near the starting structure, and from the starting structure too where the guess goes far. A few collinear magnetic orders are tried wherever a moment survives, and the relaxation keeps the starting symmetry unless such an order lowers it. All this is at 0 K, for perfectly ordered crystals, without zero-point energy, spin–orbit coupling or a Hubbard U. D4 adds an attraction between pairs of atoms, whose strength goes by their elements, their numbers of neighbours and their estimated charges, and a term for triples. For many elements the pairs' strength can change abruptly with the number of neighbours, which put steps of up to 40 meV per atom in the energies of their measured crystals as we scaled the cells. Such steps turned up with Be, Na, Mg, K, Ca, Cr, Mn, Fe, Co, Ni, Rb, Sr, Tc, Ru, Pd, In, Sn, Cs, Ba, Eu, Re, Os, Tl and Pb, though seldom with some of them. Smaller ones, of up to about 7 meV per atom, also turned up with some of the other elements, most often Mo and W."}, "notes": ["The dispersion term of r²SCAN+D4 can change abruptly with an atom's number of neighbours. As we scaled measured crystals' cells, this put steps of up to 18 meV per atom in the energies of some with Na, and of up to 36 meV per atom in the energies of some with Mn. We didn't check this crystal or its elements' references for such a step. One could make its cell and energy wrong."], "structure": {"cell": {"a": 5.737, "b": 7.936, "c": 5.482}, "sites": [["Na", "4c", 0.0622, 0.25, 0.5189], ["Mn", "4a", 0, 0, 0], ["F", "4c", 0.4434, 0.25, 0.3756], ["F", "8d", 0.1954, 0.5656, 0.3097]], "relaxed_in": "r²SCAN+D4", "starting_structure": "a measured one from the Crystallography Open Database", "before_relaxation": {"space_group": "Pnma", "cell": {"a": 5.747, "b": 8.004, "c": 5.548}, "sites": [["Na", "4c", 0.0532, 0.25, 0.4926], ["Mn", "4a", 0, 0, 0], ["F", "4c", 0.4466, 0.25, 0.3792], ["F", "8d", 0.1935, 0.5578, 0.3124]]}}, "values": {"volume_Å3_per_atom": 12.48, "density_g_per_cm3": 3.59, "formation_energy_eV_per_atom": -2.951, "band_gap_eV": 3.16, "least_direct_gap_eV": 3.27, "magnetic_order": "antiferromagnetic", "net_spin_moment_μB_per_formula_unit": 0.0, "largest_atomic_spin_moment_μB": 4.21}, "measured": ["Measured at an unlisted temperature: a = 5.747 Å, b = 8.004 Å and c = 5.548 Å (Ricerca Scientifica 39, 21, 1969; COD 1527946). The relaxed volume is 2.2% smaller. In the measured cell, the relaxed fractional coordinates put every atom within 0.16 Å of its measured place."], "notes_on_the_results": {"notes": ["Relaxed NaMnF₃: space group Pnma, 20 atoms in the primitive cell, 12.48 Å³ per atom, 3.59 g/cm³", "Neighbours: Na has 8 F at 2.27 to 2.86 Å [1 more F at 3.39 Å]. Mn has 6 F (4 at 2.10 and 2 at 2.12 Å) [MnF₆ octahedron, angles 87 to 93°]. F1 has 2 Mn at 2.12 Å and 2 Na at 2.27 and 2.32 Å. F2 has 2 Mn at 2.10 Å and 3 Na (1 at 2.28, 1 at 2.57 and 1 at 2.86 Å). The shortest Na–Mn distance is 3.20 Å, Na–Na 3.83 Å and Mn–Mn 3.97 Å.", "Formation energy: −2.951 eV per atom, from bcc Na (space group Im-3m), antiferromagnetic δ-Mn (space group Im-3m, not its usual form) and F₂ molecules.", "Magnetism: antiferromagnetic, with no net moment. Spins are opposed in all of the Mn–Mn pairs at 3.97 Å and in none at 5.48 Å. The spins form alternating (110) layers, 2.3 Å apart. The pairs that F bridges at over 140° are Mn–F–Mn at 3.97 Å (142°), all opposed. The moments within atomic spheres, whose radii are about 0.4 of each atom's shortest bond and so grow with it, are Mn ±4.21 μB.", "This is the lowest state found from 17 collinear starts. On the structure relaxed from parallel spins, rougher runs with fewer k-points give the states these energies in meV per Mn, by the share of Mn–Mn pairs that are opposed: this order (all at 3.97 Å, none at 5.48 Å and none at 5.61 Å), −37; 5/6 at 3.97 Å, none at 5.48 Å and half at 5.61 Å, −32; 2/3 at 3.97 Å, none at 5.48 Å and all at 5.61 Å, −26; 2/3 at 3.97 Å, none at 5.48 Å and half at 5.61 Å, −24; parallel, 0. With the full k-points, and relaxed only where that promised a gain, this state lies 37 meV per Mn below parallel spins. This order promised next to none, so its structure is the one to which the parallel start relaxed. The list leaves out further states, from −24 up.", "Band gap (r²SCAN+D4): 3.16 eV, indirect, from the zone-boundary point k = (0, 0.5, 0.5) to Γ. The least direct gap is 3.27 eV, at Γ. Here k is in the reciprocal axes of the conventional cell."]}, "run_times": {"this_calculation": ["r²SCAN+D4 single point, 16 runs (spin-polarised): from 7 s (20 atoms, 24 k-points, light settings) to 39 s (40 atoms, 12 k-points, light settings) on 4 vCPUs, summing to 4.6 min.", "r²SCAN+D4 single point, 6 runs (spin-polarised): from 8 s (40 atoms, 16 k-points, light settings) to 11 s (20 atoms, 150 k-points) on 16 vCPUs, summing to 60 s.", "r²SCAN+D4 relaxation (20 atoms, 36 k-points, spin-polarised, 6 steps): 8 s on 16 vCPUs (AMD EPYC).", "r²SCAN+D4 single point with band energies, 2 runs (20 atoms, 150 k-points, spin-polarised): 10 s (bands at 20 k-points) and 21 s (bands at 93 k-points) on 16 vCPUs (AMD EPYC).", "Together these used 45 vCPU-minutes."]}}